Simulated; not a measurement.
{"series": "AlN with 8 Gd on cation sites, in a cell of 48 formula units, as a film", "what_changes": "the strain", "about": "These values are gathered from the members' own records, and the series may have further members that aren't given here. A pair of members is compared in the methods that have both. The methods disagree on it if two put it in opposite orders, each by more than any stated margin, and it's otherwise too close to tell if one is within that margin. Signs are counted likewise. A percentage is null where the mean size is within the margin. Agreement between methods doesn't show that they're right.", "quantities": [{"quantity": "the wurtzite phase's gap, in eV", "methods_and_checks": ["DFT, from structures that the learned potential PET-MAD proposed. Each semilocal functional has its own relaxations, and any other method is a single point on those of r²SCAN+rVV10. A film is a bulk cell, strained from its own composition's stress-free wurtzite phase. The gap counts a defect's level. The nearest checks against measurements follow. The HSE06 gap, against AlScN, AlBN, AlYN and ZnMgO films: 12% off on 13 values (mark 10%); the changes are 39% off; 7 of 8 go the right way. This missed our marks."], "members": [{"member": "-3%", "r²SCAN+rVV10": 3.79, "r²SCAN": 3.81, "PBEsol": 3.15, "LDA": 3.33, "HSE06": 4.52}, {"member": "-2%", "r²SCAN+rVV10": 3.78, "r²SCAN": 3.8, "PBEsol": 3.14, "LDA": 3.33, "HSE06": 4.51}, {"member": "-1%", "r²SCAN+rVV10": 3.76, "r²SCAN": 3.78, "PBEsol": 3.13, "LDA": 3.28, "HSE06": 4.49}, {"member": "0%", "r²SCAN+rVV10": 3.71, "r²SCAN": 3.74, "PBEsol": 3.1, "LDA": 3.23, "HSE06": 4.45}, {"member": "1%", "r²SCAN+rVV10": 3.65, "r²SCAN": 3.67, "PBEsol": 3.05, "LDA": 3.17, "HSE06": 4.39}, {"member": "2%", "r²SCAN+rVV10": 3.58, "r²SCAN": 3.6, "PBEsol": 2.98, "LDA": 3.11, "HSE06": 4.31}, {"member": "3%", "r²SCAN+rVV10": 3.47, "r²SCAN": 3.49, "PBEsol": 2.86, "LDA": 3.02, "HSE06": 4.19}], "agreement": {"margin": 0.03, "all methods": {"on_each_member's_sign": {"agree": 7, "disagree": 0}, "on_each_pair's_order": {"agree": 17, "disagree": 0, "too_close_to_tell": 4}}, "r²SCAN against r²SCAN+rVV10": {"on_each_member's_sign": {"agree": 7, "disagree": 0}, "on_each_pair's_order": {"agree": 18, "disagree": 0, "too_close_to_tell": 3}, "mean_difference": 0.0214, "mean_absolute_difference_as_percent_of_the_mean_size": 0.6, "mean_absolute_difference_in_changes_between_members_as_percent_of_their_mean_size": 2.0}, "PBEsol against r²SCAN+rVV10": {"on_each_member's_sign": {"agree": 7, "disagree": 0}, "on_each_pair's_order": {"agree": 17, "disagree": 0, "too_close_to_tell": 4}, "mean_difference": -0.619, "mean_absolute_difference_as_percent_of_the_mean_size": 16.8, "mean_absolute_difference_in_changes_between_members_as_percent_of_their_mean_size": 15.0}, "LDA against r²SCAN+rVV10": {"on_each_member's_sign": {"agree": 7, "disagree": 0}, "on_each_pair's_order": {"agree": 18, "disagree": 0, "too_close_to_tell": 3}, "mean_difference": -0.467, "mean_absolute_difference_as_percent_of_the_mean_size": 12.7, "mean_absolute_difference_in_changes_between_members_as_percent_of_their_mean_size": 11.6}, "HSE06 against r²SCAN+rVV10": {"on_each_member's_sign": {"agree": 7, "disagree": 0}, "on_each_pair's_order": {"agree": 18, "disagree": 0, "too_close_to_tell": 3}, "mean_difference": 0.731, "mean_absolute_difference_as_percent_of_the_mean_size": 19.9, "mean_absolute_difference_in_changes_between_members_as_percent_of_their_mean_size": 5.4}}}, {"quantity": "the barrier to uniform reversal by the layered hexagonal structure, in meV per formula unit", "methods_and_checks": ["DFT, from structures that the learned potential PET-MAD proposed. Each semilocal functional has its own relaxations, and any other method is a single point on those of r²SCAN+rVV10. A film is a bulk cell, strained from its own composition's stress-free wurtzite phase. A barrier is its top over the starting state, so it leaves out the larger climb from any lower structure on the way. Barriers have no measured values. The nearest checks against measurements follow, for r²SCAN+rVV10. The steepest slope of a uniform reversal's energy against its polarisation, in stress-free cells, against alloy films' coercive fields: 4.0 times as large on 9 values (mark 50%). This missed our marks. In clamped AlScN it's 6 times. Films switch by nuclei and moving walls. That slope's relative changes, against those of coercive fields: the changes are 39% off; 12 of 14 go the right way. This met our marks."], "members": [{"member": "-3%", "r²SCAN+rVV10": 576.0, "r²SCAN": 564.4, "PBEsol": 549.0, "LDA": 568.7, "HSE06": 566.5}, {"member": "-2%", "r²SCAN+rVV10": 552.9, "r²SCAN": 538.0, "PBEsol": 518.0, "LDA": 536.7, "HSE06": 545.0}, {"member": "-1%", "r²SCAN+rVV10": 493.3, "r²SCAN": 490.4, "PBEsol": 452.6, "LDA": 468.0, "HSE06": 486.8}, {"member": "0%", "r²SCAN+rVV10": 429.8, "r²SCAN": 430.0, "PBEsol": 387.1, "LDA": 399.2, "HSE06": 424.9}, {"member": "1%", "r²SCAN+rVV10": 368.8, "r²SCAN": 371.2, "PBEsol": 325.4, "LDA": 334.4, "HSE06": 365.3}, {"member": "2%", "r²SCAN+rVV10": 311.0, "r²SCAN": 315.3, "PBEsol": 268.0, "LDA": 274.4, "HSE06": 308.8}, {"member": "3%", "r²SCAN+rVV10": 256.8, "r²SCAN": 262.3, "PBEsol": 214.8, "LDA": 218.9, "HSE06": 255.7}], "agreement": {"margin": 2.0, "all methods": {"on_each_member's_sign": {"agree": 7, "disagree": 0}, "on_each_pair's_order": {"agree": 21, "disagree": 0}}, "r²SCAN against r²SCAN+rVV10": {"on_each_member's_sign": {"agree": 7, "disagree": 0}, "on_each_pair's_order": {"agree": 21, "disagree": 0}, "mean_difference": -2.43, "mean_absolute_difference_as_percent_of_the_mean_size": 1.4, "mean_absolute_difference_in_changes_between_members_as_percent_of_their_mean_size": 6.3}, "PBEsol against r²SCAN+rVV10": {"on_each_member's_sign": {"agree": 7, "disagree": 0}, "on_each_pair's_order": {"agree": 21, "disagree": 0}, "mean_difference": -39.1, "mean_absolute_difference_as_percent_of_the_mean_size": 9.2, "mean_absolute_difference_in_changes_between_members_as_percent_of_their_mean_size": 4.3}, "LDA against r²SCAN+rVV10": {"on_each_member's_sign": {"agree": 7, "disagree": 0}, "on_each_pair's_order": {"agree": 21, "disagree": 0}, "mean_difference": -26.9, "mean_absolute_difference_as_percent_of_the_mean_size": 6.3, "mean_absolute_difference_in_changes_between_members_as_percent_of_their_mean_size": 9.0}, "HSE06 against r²SCAN+rVV10": {"on_each_member's_sign": {"agree": 7, "disagree": 0}, "on_each_pair's_order": {"agree": 21, "disagree": 0}, "mean_difference": -5.09, "mean_absolute_difference_as_percent_of_the_mean_size": 1.2, "mean_absolute_difference_in_changes_between_members_as_percent_of_their_mean_size": 2.5}}}, {"quantity": "the barrier on the lowest free path found, in meV per formula unit", "methods_and_checks": ["DFT, from structures that the learned potential PET-MAD proposed. Each semilocal functional has its own relaxations, and any other method is a single point on those of r²SCAN+rVV10. A film is a bulk cell, strained from its own composition's stress-free wurtzite phase. A barrier is its top over the starting state, so it leaves out the larger climb from any lower structure on the way. On a free path the rows of atoms needn't reverse in step, so its barrier depends on the cell's size. The main method is r²SCAN+rVV10. The other methods have only the saddle that is highest in the main one. Barriers have no measured values. The nearest checks against measurements follow, for r²SCAN+rVV10. The steepest slope of a uniform reversal's energy against its polarisation, in stress-free cells, against alloy films' coercive fields: 4.0 times as large on 9 values (mark 50%). This missed our marks. In clamped AlScN it's 6 times. Films switch by nuclei and moving walls. That slope's relative changes, against those of coercive fields: the changes are 39% off; 12 of 14 go the right way. This met our marks."], "members": [{"member": "-3%", "r²SCAN+rVV10": 64.1, "r²SCAN": 59.4, "PBEsol": 64.2, "LDA": 67.8, "HSE06": 58.7}, {"member": "-2%", "r²SCAN+rVV10": 73.0, "r²SCAN": 68.9, "PBEsol": 71.5, "LDA": 74.6, "HSE06": 67.9}, {"member": "-1%", "r²SCAN+rVV10": 65.3, "r²SCAN": 61.0, "PBEsol": 64.4, "LDA": 67.9, "HSE06": 60.6}, {"member": "0%", "r²SCAN+rVV10": 64.3, "r²SCAN": 60.3, "PBEsol": 63.1, "LDA": 66.3, "HSE06": 60.1}, {"member": "1%", "r²SCAN+rVV10": 62.2, "r²SCAN": 59.1, "PBEsol": 60.9, "LDA": 63.5, "HSE06": 58.4}, {"member": "2%", "r²SCAN+rVV10": 59.6, "r²SCAN": 57.0, "PBEsol": 56.9, "LDA": 59.2, "HSE06": 56.6}, {"member": "3%", "r²SCAN+rVV10": 53.7, "r²SCAN": 50.8, "PBEsol": 52.5, "LDA": 54.7, "HSE06": 50.1}], "agreement": {"margin": 2.0, "all methods": {"on_each_member's_sign": {"agree": 7, "disagree": 0}, "on_each_pair's_order": {"agree": 14, "disagree": 0, "too_close_to_tell": 7}}, "r²SCAN against r²SCAN+rVV10": {"on_each_member's_sign": {"agree": 7, "disagree": 0}, "on_each_pair's_order": {"agree": 15, "disagree": 0, "too_close_to_tell": 6}, "mean_difference": -3.67, "mean_absolute_difference_as_percent_of_the_mean_size": 5.8, "mean_absolute_difference_in_changes_between_members_as_percent_of_their_mean_size": 14.1}, "PBEsol against r²SCAN+rVV10": {"on_each_member's_sign": {"agree": 7, "disagree": 0}, "on_each_pair's_order": {"agree": 17, "disagree": 0, "too_close_to_tell": 4}, "mean_difference": -1.24, "mean_absolute_difference_as_percent_of_the_mean_size": 2.0, "mean_absolute_difference_in_changes_between_members_as_percent_of_their_mean_size": 13.6}, "LDA against r²SCAN+rVV10": {"on_each_member's_sign": {"agree": 7, "disagree": 0}, "on_each_pair's_order": {"agree": 17, "disagree": 0, "too_close_to_tell": 4}, "mean_difference": 1.69, "mean_absolute_difference_as_percent_of_the_mean_size": 2.8, "mean_absolute_difference_in_changes_between_members_as_percent_of_their_mean_size": 22.7}, "HSE06 against r²SCAN+rVV10": {"on_each_member's_sign": {"agree": 7, "disagree": 0}, "on_each_pair's_order": {"agree": 15, "disagree": 0, "too_close_to_tell": 6}, "mean_difference": -4.26, "mean_absolute_difference_as_percent_of_the_mean_size": 6.7, "mean_absolute_difference_in_changes_between_members_as_percent_of_their_mean_size": 15.5}}}, {"quantity": "the polarisation that reverses by the layered hexagonal structure, in μC/cm²", "methods_and_checks": ["DFT, from structures that the learned potential PET-MAD proposed. Each semilocal functional has its own relaxations, and any other method is a single point on those of r²SCAN+rVV10. A film is a bulk cell, strained from its own composition's stress-free wurtzite phase. The nearest checks against measurements follow, for r²SCAN+rVV10. The polarisation, against the remanent one of AlScN, AlBN, AlYN, AlGdN, GaScN and ZnMgO films: 7% off on 15 values (mark 10%); the changes are 37% off; 6 of 6 go the right way. This met our marks."], "members": [{"member": "-3%", "r²SCAN+rVV10": 136.6, "r²SCAN": 136.0, "PBEsol": 135.9, "LDA": 138.3}, {"member": "-2%", "r²SCAN+rVV10": 131.5, "r²SCAN": 131.0, "PBEsol": 130.7, "LDA": 132.9}, {"member": "-1%", "r²SCAN+rVV10": 126.4, "r²SCAN": 126.0, "PBEsol": 125.4, "LDA": 127.5}, {"member": "0%", "r²SCAN+rVV10": 121.3, "r²SCAN": 121.1, "PBEsol": 120.2, "LDA": 122.0}, {"member": "1%", "r²SCAN+rVV10": 116.4, "r²SCAN": 116.2, "PBEsol": 114.9, "LDA": 116.6}, {"member": "2%", "r²SCAN+rVV10": 111.5, "r²SCAN": 111.5, "PBEsol": 109.7, "LDA": 111.2}, {"member": "3%", "r²SCAN+rVV10": 106.6, "r²SCAN": 106.8, "PBEsol": 104.4, "LDA": 105.8}], "agreement": {"margin": 0.3, "all methods": {"on_each_member's_sign": {"agree": 7, "disagree": 0}, "on_each_pair's_order": {"agree": 21, "disagree": 0}}, "r²SCAN against r²SCAN+rVV10": {"on_each_member's_sign": {"agree": 7, "disagree": 0}, "on_each_pair's_order": {"agree": 21, "disagree": 0}, "mean_difference": -0.243, "mean_absolute_difference_as_percent_of_the_mean_size": 0.2, "mean_absolute_difference_in_changes_between_members_as_percent_of_their_mean_size": 2.6}, "PBEsol against r²SCAN+rVV10": {"on_each_member's_sign": {"agree": 7, "disagree": 0}, "on_each_pair's_order": {"agree": 21, "disagree": 0}, "mean_difference": -1.3, "mean_absolute_difference_as_percent_of_the_mean_size": 1.1, "mean_absolute_difference_in_changes_between_members_as_percent_of_their_mean_size": 5.0}, "LDA against r²SCAN+rVV10": {"on_each_member's_sign": {"agree": 7, "disagree": 0}, "on_each_pair's_order": {"agree": 21, "disagree": 0}, "mean_difference": 0.571, "mean_absolute_difference_as_percent_of_the_mean_size": 0.7, "mean_absolute_difference_in_changes_between_members_as_percent_of_their_mean_size": 8.4}}}]}